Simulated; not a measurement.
{"formula": "Cu2Fe2Ge4O13", "space_group": "P2_1/m", "property": "band gap", "method": {"name": "HSE06, without phonons or spin–orbit coupling", "program": "dft", "known_error": "In our tests on 44 magnetic insulators of 3d metals, HSE06 missed the measured gap, mostly an edge of absorption, by 0.7 eV on average, and was usually too wide."}, "notes": ["Whether the gap is direct is judged in the zone of the magnetic cell, which is twice as large as the crystal's primitive cell and folds its bands.", "Excitations within a partly filled d shell can absorb light far below this gap.", "The remaining notes are on the crystal's structure and ground state.", "r²SCAN binds monovalent Cu in oxides too weakly against divalent Cu and the metal, by about 0.1 eV for each Cu atom in our test against measurement. So it makes Cu₂O unstable against CuO and Cu, though the real one is stable.", "r²SCAN+U can choose the wrong magnetic order, or give one to a crystal that really has none."], "structure": {"cell": {"a": 4.882, "b": 8.542, "c": 12.124, "beta": 96.1}, "sites": [["Cu", "4f", 0.0434, 0.0032, 0.1259], ["Fe", "4f", 0.0474, 0.5617, 0.3759], ["Ge", "2e", 0.3939, 0.25, 0.4882], ["Ge", "2e", 0.5078, 0.25, 0.7608], ["Ge", "2e", 0.598, 0.25, 0.0053], ["Ge", "2e", 0.6655, 0.25, 0.2524], ["O", "2e", 0.2072, 0.25, 0.6684], ["O", "2e", 0.3569, 0.25, 0.8878], ["O", "2e", 0.4305, 0.25, 0.347], ["O", "2e", 0.4376, 0.25, 0.1278], ["O", "2e", 0.7193, 0.25, 0.5651], ["O", "4f", 0.1317, 0.5797, 0.743], ["O", "4f", 0.2005, 0.5815, 0.997], ["O", "4f", 0.2081, 0.0748, 0.4966], ["O", "4f", 0.2839, 0.5836, 0.2471]], "relaxed_in": "r²SCAN+U (U = 2.5 eV on Fe)", "starting_structure": "a measured one from the Crystallography Open Database"}, "values": {"band_gap_eV": 3.74, "gap_type": "direct", "least_direct_gap_eV": 3.74, "sizes_of_the_largest_moments_within_atomic_spheres_μB": {"Fe": 4.04, "Cu": 0.76}}, "measured": ["Measured: ordered moment 3.62 μB (monoclinic, antiferromagnetic state, for Fe, 1.5 K, neutron diffraction).", "Measured: ordered moment 0.38 μB (monoclinic, antiferromagnetic state, for Cu, 1.5 K, neutron diffraction).", "Measured: ordered moment 3.62 μB (for Fe, at 1.5 K, by neutron diffraction, on a single crystal)."], "ground_state": {"method": "r²SCAN+U", "program": "dft", "energy_above_hull_meV_per_atom": 35, "band_gap_eV": 1.96, "magnetic_order": "antiferromagnetic"}, "run_times": {"this_property": ["HSE06 single point with band energies (84 atoms, 6 k-points, bands at 1 k-point, spin-polarised): 2.7 min on 32 vCPUs (AMD EPYC)."]}}